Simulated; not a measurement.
{"material": "ScSi on 3C-SiC(110)", "family": "contacts to silicon carbide", "design": {"semiconductor": "3C-SiC", "face": "(110)", "contact": "ScSi"}, "name": "ScSi on 3C-SiC(110)", "semiconductor": "3C-SiC", "semiconductor_face": "(110)", "contact": "ScSi", "contact_structure": "CrB type", "contact_space_group": "Cmcm", "spin": "none, so any magnetic order is left out", "terminating_element": null, "segregated_element": null, "method": "Periodic cells of alternating semiconductor and contact, each with two interfaces and its own orientation of the contact, which takes the strain. The learned potential PET-MAD chose each cell's endings and arrangement. Our DFT code then relaxed all but the semiconductor's middle in r²SCAN (PAW, 480 eV). A barrier joins r²SCAN's Fermi level to the bulk's HSE06 band edges through the electrostatic potential in that middle, with spin–orbit coupling in the valence edge. It and the interface energy are means of the cell's two interfaces. The interface energy is against the bulk semiconductor and the strained contact, whose strain energy is the learned potential's, at the chemical potentials given, which are in the middle of any range that is left free, and against the pure element for any added atoms. That with no reservoir has each cell at the potentials that favour it least, of those that the two crystals allow. A relaxation has settled once its forces are under 0.12 eV/Å and the next step promises under 0.03 eV, or once they are under 0.35 eV/Å and two steps have gained under 0.03 eV.", "check_against_measurements": {"summary": "This method failed its comparison with measurements on such contacts. Against 8 published barriers of cleanly laid or reacted contacts on bare 6H-SiC, it was 0.39 eV off (root mean square), and 0.18 eV too high on average. Seven more, on oxygen-covered 3C-SiC, were 0.71 eV too low. Over all 15, the difference between two contacts was 0.51 eV off, which is worse than the 0.41 eV of predicting none, and had the right sign in only 12 of 23 pairs that differ by 0.2 eV or more. Most compounds, and interface energies, are unchecked. The calculated gaps are 0.11 to 0.14 eV under the measured ones in Hara's thesis (Kyoto University). So these values are this method's, and aren't known to be a real contact's.", "properties": {}}, "notes": ["every interface is clean and at 0 K; the search lets the outer 3 to 4 Å of each crystal mix, which for a reactive metal can take up most or all of the contact, as that may be only 11 Å thick", "the search is short and can miss the lowest arrangement, and the barriers have no image lowering or band bending", "the k-mesh is shifted to leave out the zone's centre, so states at a band's very edge aren't sampled; a negative barrier means that the Fermi level lies in the band, and its size is rough", "VASP supplied the band edges' small steps from the k-mesh to the true extrema, and the spin–orbit shift"], "electron_barrier_eV": 0.45, "hole_barrier_eV": 1.77, "hse06_band_gap_eV": 2.22, "interface_energy_J_per_m2": 2.09, "interface_energy_with_no_reservoir_J_per_m2": 2.17, "values_are": "means over the cells", "cells_without_a_result": 0, "barrier_standard_error_eV": 0.2, "barrier_standard_error_is": "from these cells' scatter", "chemical_potentials_against_the_elements_eV": {"Si": -0.36, "C": -0.36, "Sc": -1.42}, "cells": [{"contact_face": "(111)", "contact_strains_percent": [1.5, -4.9], "area_angstrom2": 26.8, "formula": "C24Sc10Si34", "electron_barrier_eV": 0.65, "hole_barrier_eV": 1.57, "interface_energy_J_per_m2": 2.11, "k_mesh": [6, 6, 1], "largest_force_eV_per_angstrom": 0.036, "relaxation_settled": true, "thickest_mixed_layer_angstrom": 0.0, "contact_atoms": 20, "contact_atoms_over_3.6_angstrom_from_the_semiconductors": 12, "structure_from_the_learned_potential": {"lattice_angstrom": [[3.079, 4.354, 0.0], [-3.079, 4.354, 0.0], [-0.041, -4.05, 31.968]], "species": ["Sc", "Si", "Si", "Sc", "Si", "Sc", "C", "Si", "Si", "C", "Si", "C", "C", "Si", "Si", "C", "Si", "C", "Si", "C", "Si", "C", "Si", "C", "Si", "C", "Si", "C", "Si", "C", "Si", "C", "Si", "C", "Si", "C", "Si", "C", "Si", "C", "Si", "C", "Si", "C", "Si", "C", "C", "Si", "Si", "C", "Si", "Si", "C", "C", "Si", "Sc", "Sc", "Si", "Si", "Sc", "Sc", "Si", "Si", "Sc", "Sc", "Si", "Si", "Sc"], "cartesian_positions_angstrom": [[1.223, 5.454, -13.114], [-0.786, 7.246, -12.917], [-0.982, 5.631, -11.087], [0.107, 3.093, -10.859], [1.282, 5.587, -10.483], [0.148, 8.157, -10.489], [-0.009, 3.238, -8.509], [1.554, 2.286, -8.392], [-1.551, 2.228, -8.38], [0.002, 7.629, -8.377], [0.004, 4.332, -6.988], [-1.534, 5.424, -6.958], [1.531, 5.421, -6.913], [-0.007, 0.01, -6.921], [-1.534, 6.536, -5.39], [0.001, 7.626, -5.375], [-1.544, 2.179, -5.382], [-0.002, 3.264, -5.405], [-3.079, 4.354, -3.848], [-1.539, 5.442, -3.848], [0.0, 4.354, -3.848], [1.539, 5.442, -3.848], [-1.539, 6.531, -2.309], [0.0, 7.619, -2.309], [-1.539, 2.177, -2.309], [0.0, 3.265, -2.309], [-3.079, 4.354, -0.77], [-1.539, 5.442, -0.77], [0.0, 4.354, -0.77], [1.539, 5.442, -0.77], [-1.539, 6.531, 0.77], [0.0, 7.619, 0.77], [-1.539, 2.177, 0.77], [0.0, 3.265, 0.77], [-3.079, 4.354, 2.309], [-1.539, 5.442, 2.309], [0.0, 4.354, 2.309], [1.539, 5.442, 2.309], [-1.539, 6.531, 3.848], [0.0, 7.619, 3.848], [-1.539, 2.177, 3.848], [0.0, 3.265, 3.848], [-3.085, 4.358, 5.39], [-1.538, 5.438, 5.385], [0.006, 4.356, 5.383], [1.538, 5.454, 5.394], [0.016, 3.247, 6.915], [-1.534, 2.195, 6.96], [1.534, 2.149, 6.955], [-0.018, 7.601, 6.954], [-0.039, 0.105, 8.385], [0.043, 4.414, 8.381], [-1.532, 5.386, 8.427], [1.538, 5.492, 8.462], [0.324, 3.353, 10.476], [-1.576, 5.252, 10.604], [1.462, 5.942, 10.751], [-0.475, 7.816, 11.074], [-0.692, 6.227, 12.98], [0.401, 3.698, 13.118], [-2.684, 4.481, 13.685], [1.494, 6.317, 13.799], [1.236, 4.664, 15.544], [-0.747, 6.492, 15.715], [-0.754, 2.945, 16.292], [-2.738, 4.776, 16.449], [0.082, 7.477, 18.182], [1.174, 4.945, 18.321]]}, "structure_relaxed_in_r2scan": {"lattice_angstrom": [[3.079, 4.354, 0.0], [-3.079, 4.354, 0.0], [-0.011, -4.064, 31.972]], "species": ["Sc", "Si", "Si", "Sc", "Si", "Sc", "C", "Si", "Si", "C", "Si", "C", "C", "Si", "Si", "C", "Si", "C", "Si", "C", "Si", "C", "Si", "C", "Si", "C", "Si", "C", "Si", "C", "Si", "C", "Si", "C", "Si", "C", "Si", "C", "Si", "C", "Si", "C", "Si", "C", "Si", "C", "C", "Si", "Si", "C", "Si", "Si", "C", "C", "Si", "Sc", "Sc", "Si", "Si", "Sc", "Sc", "Si", "Si", "Sc", "Sc", "Si", "Si", "Sc"], "cartesian_positions_angstrom": [[1.218, 5.434, -13.095], [-0.795, 7.233, -12.896], [-1.004, 5.594, -11.06], [0.105, 3.065, -10.828], [1.272, 5.566, -10.478], [0.128, 8.129, -10.492], [-0.002, 3.233, -8.49], [1.56, 2.3, -8.379], [-1.548, 2.239, -8.375], [0.01, 7.634, -8.373], [0.007, 4.338, -6.976], [-1.528, 5.428, -6.957], [1.534, 5.426, -6.912], [-0.0, 0.019, -6.917], [-1.532, 6.54, -5.39], [0.003, 7.629, -5.375], [-1.543, 2.181, -5.381], [-0.0, 3.266, -5.402], [-3.079, 4.354, -3.848], [-1.539, 5.442, -3.848], [0.0, 4.354, -3.848], [1.539, 5.442, -3.848], [-1.539, 6.531, -2.309], [0.0, 7.619, -2.309], [-1.539, 2.177, -2.309], [0.0, 3.265, -2.309], [-3.079, 4.354, -0.77], [-1.539, 5.442, -0.77], [0.0, 4.354, -0.77], [1.539, 5.442, -0.77], [-1.539, 6.531, 0.77], [0.0, 7.619, 0.77], [-1.539, 2.177, 0.77], [0.0, 3.265, 0.77], [-3.079, 4.354, 2.309], [-1.539, 5.442, 2.309], [0.0, 4.354, 2.309], [1.539, 5.442, 2.309], [-1.539, 6.531, 3.848], [0.0, 7.619, 3.848], [-1.539, 2.177, 3.848], [0.0, 3.265, 3.848], [-3.09, 4.363, 5.388], [-1.541, 5.438, 5.384], [0.003, 4.358, 5.38], [1.534, 5.457, 5.392], [0.01, 3.25, 6.911], [-1.543, 2.205, 6.948], [1.529, 2.156, 6.94], [-0.025, 7.609, 6.957], [-0.049, 0.123, 8.376], [0.04, 4.42, 8.372], [-1.536, 5.386, 8.418], [1.526, 5.5, 8.448], [0.355, 3.358, 10.476], [-1.556, 5.254, 10.582], [1.478, 5.946, 10.72], [-0.439, 7.837, 11.076], [-0.687, 6.204, 12.968], [0.416, 3.695, 13.091], [-2.68, 4.471, 13.688], [1.513, 6.31, 13.808], [1.249, 4.639, 15.547], [-0.71, 6.476, 15.709], [-0.755, 2.918, 16.311], [-2.721, 4.766, 16.451], [0.092, 7.454, 18.191], [1.205, 4.928, 18.321]]}}, {"contact_face": "(110)", "contact_strains_percent": [2.9, -0.0], "area_angstrom2": 40.2, "formula": "C34Sc16Si48", "electron_barrier_eV": 0.26, "hole_barrier_eV": 1.97, "interface_energy_J_per_m2": 2.08, "k_mesh": [6, 4, 1], "largest_force_eV_per_angstrom": 0.073, "relaxation_settled": true, "thickest_mixed_layer_angstrom": 0.0, "contact_atoms": 28, "contact_atoms_over_3.6_angstrom_from_the_semiconductors": 18, "structure_from_the_learned_potential": {"lattice_angstrom": [[3.079, 4.354, 0.0], [-6.157, 4.354, 0.0], [4.003, 0.241, 31.435]], "species": ["Si", "Si", "Si", "Si", "Sc", "Sc", "Sc", "Sc", "Si", "C", "C", "Si", "Si", "C", "Si", "Si", "C", "C", "Si", "Si", "C", "Si", "C", "Si", "C", "Si", "C", "Si", "C", "Si", "C", "Si", "C", "Si", "C", "Si", "C", "Si", "C", "Si", "C", "Si", "C", "Si", "C", "Si", "C", "Si", "C", "Si", "C", "Si", "C", "Si", "C", "Si", "C", "Si", "C", "Si", "C", "Si", "C", "Si", "C", "Si", "C", "Si", "C", "C", "Si", "C", "Si", "Si", "Si", "C", "C", "Si", "Sc", "Sc", "Sc", "Sc", "Si", "Si", "Si", "Si", "Sc", "Sc", "Sc", "Sc", "Si", "Si", "Si", "Si", "Sc", "Sc", "Sc", "Sc"], "cartesian_positions_angstrom": [[-2.686, 4.683, -12.36], [0.301, 2.568, -12.32], [-5.106, 4.605, -11.94], [-2.077, 2.441, -11.75], [-3.456, 6.814, -10.861], [-0.5, 4.671, -10.509], [-0.405, 1.194, -9.91], [-3.771, 3.904, -9.685], [-1.909, 6.135, -8.611], [-3.071, 7.713, -8.608], [-0.103, 3.278, -8.545], [1.53, 2.274, -8.436], [-1.858, 2.541, -8.227], [1.503, 5.457, -6.966], [0.005, 0.009, -7.0], [-0.018, 4.338, -6.98], [-4.582, 5.409, -6.956], [-1.534, 5.451, -6.887], [-3.007, 4.319, -6.853], [-1.549, 6.545, -5.378], [-3.079, 3.242, -5.349], [-4.611, 6.527, -5.391], [-3.086, 7.638, -5.431], [-1.533, 2.164, -5.376], [0.002, 3.257, -5.413], [-3.079, 4.354, -3.848], [-1.539, 5.442, -3.848], [-6.157, 4.354, -3.848], [-4.618, 5.442, -3.848], [0.0, 4.354, -3.848], [-1.539, 1.088, -3.848], [-1.539, 6.531, -2.309], [-3.079, 3.265, -2.309], [-4.618, 6.531, -2.309], [-3.079, 7.619, -2.309], [-1.539, 2.177, -2.309], [0.0, 3.265, -2.309], [-3.079, 4.354, -0.77], [-1.539, 5.442, -0.77], [-6.157, 4.354, -0.77], [-4.618, 5.442, -0.77], [0.0, 4.354, -0.77], [-1.539, 1.088, -0.77], [-1.539, 6.531, 0.77], [-3.079, 3.265, 0.77], [-4.618, 6.531, 0.77], [-3.079, 7.619, 0.77], [-1.539, 2.177, 0.77], [0.0, 3.265, 0.77], [-3.079, 4.354, 2.309], [-1.539, 5.442, 2.309], [-6.157, 4.354, 2.309], [-4.618, 5.442, 2.309], [0.0, 4.354, 2.309], [-1.539, 1.088, 2.309], [-1.539, 6.531, 3.848], [-3.079, 3.265, 3.848], [-4.618, 6.531, 3.848], [-3.079, 7.619, 3.848], [-1.539, 2.177, 3.848], [0.0, 3.265, 3.848], [-3.072, 4.341, 5.375], [-1.537, 5.435, 5.413], [-6.167, 4.366, 5.38], [-4.619, 5.417, 5.349], [0.007, 4.352, 5.389], [-1.546, 1.108, 5.432], [-4.55, 6.494, 6.853], [-3.077, 7.622, 6.888], [0.036, 3.233, 6.949], [-1.555, 6.514, 6.984], [-3.115, 3.279, 6.961], [-1.534, 2.186, 7.004], [-3.405, 4.711, 8.219], [-0.0, 4.454, 8.422], [-1.638, 5.45, 8.545], [-1.525, 1.187, 8.621], [2.718, 3.955, 8.607], [0.866, 1.703, 9.722], [-1.924, 3.41, 9.898], [-2.0, 6.91, 10.503], [1.147, 4.64, 10.854], [-3.484, 4.805, 11.772], [-0.406, 2.583, 11.948], [-2.857, 2.471, 12.338], [-5.819, 4.65, 12.353], [-1.228, 4.758, 13.384], [-4.229, 6.91, 13.389], [-4.234, 3.695, 14.426], [-1.178, 1.498, 14.429], [-2.644, 5.942, 15.453], [0.421, 3.762, 15.436], [-1.952, 3.669, 16.011], [-5.031, 5.838, 16.006], [-0.348, 5.933, 17.026], [-3.442, 8.083, 17.018], [-3.454, 4.881, 18.095], [-0.305, 2.666, 18.053]]}, "structure_relaxed_in_r2scan": {"lattice_angstrom": [[3.079, 4.354, 0.0], [-6.157, 4.354, 0.0], [4.032, 0.281, 31.463]], "species": ["Si", "Si", "Si", "Si", "Sc", "Sc", "Sc", "Sc", "Si", "C", "C", "Si", "Si", "C", "Si", "Si", "C", "C", "Si", "Si", "C", "Si", "C", "Si", "C", "Si", "C", "Si", "C", "Si", "C", "Si", "C", "Si", "C", "Si", "C", "Si", "C", "Si", "C", "Si", "C", "Si", "C", "Si", "C", "Si", "C", "Si", "C", "Si", "C", "Si", "C", "Si", "C", "Si", "C", "Si", "C", "Si", "C", "Si", "C", "Si", "C", "Si", "C", "C", "Si", "C", "Si", "Si", "Si", "C", "C", "Si", "Sc", "Sc", "Sc", "Sc", "Si", "Si", "Si", "Si", "Sc", "Sc", "Sc", "Sc", "Si", "Si", "Si", "Si", "Sc", "Sc", "Sc", "Sc"], "cartesian_positions_angstrom": [[-2.72, 4.68, -12.365], [0.292, 2.557, -12.333], [-5.145, 4.577, -11.948], [-2.101, 2.376, -11.768], [-3.47, 6.79, -10.854], [-0.517, 4.632, -10.552], [-0.39, 1.192, -9.893], [-3.736, 3.865, -9.728], [-1.876, 6.138, -8.622], [-3.061, 7.723, -8.619], [-0.107, 3.269, -8.518], [1.536, 2.279, -8.444], [-1.866, 2.548, -8.217], [1.498, 5.462, -6.954], [0.004, 0.018, -7.004], [-0.02, 4.342, -6.981], [-4.586, 5.426, -6.943], [-1.534, 5.457, -6.882], [-3.006, 4.334, -6.864], [-1.544, 6.55, -5.386], [-3.08, 3.249, -5.347], [-4.609, 6.529, -5.394], [-3.085, 7.641, -5.422], [-1.535, 2.165, -5.379], [0.001, 3.259, -5.404], [-3.079, 4.354, -3.848], [-1.539, 5.442, -3.848], [-6.157, 4.354, -3.848], [-4.618, 5.442, -3.848], [0.0, 4.354, -3.848], [-1.539, 1.088, -3.848], [-1.539, 6.531, -2.309], [-3.079, 3.265, -2.309], [-4.618, 6.531, -2.309], [-3.079, 7.619, -2.309], [-1.539, 2.177, -2.309], [0.0, 3.265, -2.309], [-3.079, 4.354, -0.77], [-1.539, 5.442, -0.77], [-6.157, 4.354, -0.77], [-4.618, 5.442, -0.77], [0.0, 4.354, -0.77], [-1.539, 1.088, -0.77], [-1.539, 6.531, 0.77], [-3.079, 3.265, 0.77], [-4.618, 6.531, 0.77], [-3.079, 7.619, 0.77], [-1.539, 2.177, 0.77], [0.0, 3.265, 0.77], [-3.079, 4.354, 2.309], [-1.539, 5.442, 2.309], [-6.157, 4.354, 2.309], [-4.618, 5.442, 2.309], [0.0, 4.354, 2.309], [-1.539, 1.088, 2.309], [-1.539, 6.531, 3.848], [-3.079, 3.265, 3.848], [-4.618, 6.531, 3.848], [-3.079, 7.619, 3.848], [-1.539, 2.177, 3.848], [0.0, 3.265, 3.848], [-3.076, 4.34, 5.378], [-1.539, 5.434, 5.405], [-6.164, 4.372, 5.386], [-4.62, 5.424, 5.347], [0.008, 4.352, 5.395], [-1.546, 1.111, 5.422], [-4.549, 6.508, 6.865], [-3.077, 7.629, 6.879], [0.031, 3.248, 6.945], [-1.561, 6.515, 6.981], [-3.123, 3.283, 6.95], [-1.536, 2.195, 7.005], [-3.415, 4.713, 8.222], [-0.001, 4.462, 8.444], [-1.652, 5.442, 8.521], [-1.518, 1.193, 8.619], [2.735, 3.959, 8.615], [0.87, 1.674, 9.744], [-1.928, 3.399, 9.887], [-2.004, 6.894, 10.544], [1.165, 4.625, 10.854], [-3.466, 4.808, 11.77], [-0.409, 2.594, 11.939], [-2.856, 2.44, 12.336], [-5.828, 4.617, 12.356], [-1.234, 4.732, 13.396], [-4.246, 6.904, 13.389], [-4.228, 3.701, 14.427], [-1.175, 1.508, 14.436], [-2.634, 5.96, 15.452], [0.43, 3.774, 15.441], [-1.961, 3.654, 16.026], [-5.044, 5.826, 16.015], [-0.354, 5.918, 17.022], [-3.448, 8.089, 17.033], [-3.437, 4.9, 18.091], [-0.298, 2.682, 18.064]]}}], "notes_on_the_results": {"notes": ["the search could add or remove atoms at the chemical potentials given, as if from a reservoir, and the interface energy includes what that gained; had the two crystals been their only source, with pure elements left over, the same cells would give 2.17 J/m², or less if those elements reacted in turn"]}, "run_times": ["structure search with the learned potential PET-MAD, 3 runs (68 to 153 atoms): 472 to 840 s each on 16 vCPUs (AMD EPYC).", "r²SCAN relaxation in our DFT code, 2 runs (68 to 98 atoms): 51 to 81 s each on 16 vCPUs (AMD EPYC).", "r²SCAN single point in our DFT code (68 atoms): 69 s on 16 vCPUs (AMD EPYC).", "r²SCAN single point in our DFT code (98 atoms): 74 s on 16 vCPUs (AMD EPYC)."]}